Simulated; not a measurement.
{"step": "CHCCHCCH* → CHCCH* + CHC*", "face": "RuAl(100)", "about": "Part of a network of reactions for the thermal atomic layer deposition of RuAl on itself. The slab was cut from the crystal at rev-vdW-DF2's lattice (a = 2.993 Å), and is 8.8 Å thick, with its lowest 57% of atoms held and Al outermost. In rev-vdW-DF2 it had the lowest surface energy of 8 endings of 5 low-index faces that aren't polar, each in its smallest cell, at chemical potentials midway between those of the film's equilibria with its two neighbouring solids. In rev-vdW-DF2's tests of this slab with Cl, CO and an adatom, a finer k-mesh than the energies' moved an energy of adsorption by up to 0.02 eV (0.9%), a wider cell (where the site was the same) by 0.02 eV (0.9%), and more held layers by 0.02 eV (1.2%), where the percentages are of those energies' mean size.", "method": "Plane-wave PAW DFT in our DFT code. rev-vdW-DF2 made the structures and vibrations, from starts that learned potentials proposed, and r²SCAN+rVV10, optB88-vdW and RPBE are single points on those structures. optB88-vdW is close kin to rev-vdW-DF2, so their agreement shows little, and RPBE has no dispersion, so it binds large fragments too weakly. A star marks what is adsorbed. Each fragment is alone in its cell on a clean face, where a film that grows is crowded and rough. Energies are electronic, with no zero-point energy unless they say so. The slab is Al48Ru36, with its lowest 48 atoms held, in a cell of 1.07 nm² by 25 Å, with a dipole correction. Its k-mesh is 2×2 shifted for structures and 3×3 for energies, which are extrapolated from a Gaussian smearing of 0.2 eV. Each energy had a search for lower electronic states. rev-vdW-DF2's also tested for a magnet, and the other methods have spin only where it found one. Wavenumbers are with the slab held still, so by the reduced mass the stretch of a bond to one of its atoms is too low, by up to about half where that atom is much the lighter. Reactants and products are each at their lowest found, and apart, from runs that aren't among those timed here. Atoms count as bonded within 1.22 times the sum of their covalent radii plus 0.1 Å, and hollows of different stacking aren't told apart.", "search": "The learned potential PET-MAD began 18 scans and 40 guesses with the bonds half made, and refined the lowest, which it also tried at 24 other places. Another learned potential climbed from 32 copies of the lowest tops. DFT tried 2 of the lowest paths, and a lower one may exist. Moves between sites and conformers are taken to be faster than the step. One calculator jumped between all these structures, which is the likely cause of any warning on its trajectory's energy.", "known_errors": ["Against 15 barriers of small molecules on Ru, Rh, Ir and NiAl, derived from measurements (three are those of functionals that match molecular beams, one of them RPBE), the mean absolute error was 0.41 eV (46% of the mean size) in rev-vdW-DF2, 0.50 (55%) in r²SCAN+rVV10, 0.35 (39%) in optB88-vdW and 0.16 (18%) in RPBE. On average rev-vdW-DF2 put the 7 from the gas 0.56 eV (77%) too low, the 5 splittings on the surface 0.29 eV (31%) too low and the 3 recombinations 0.28 eV (22%) too high. In rev-vdW-DF2, 29 differences between them of over 0.2 eV (0.87 on average) were 58% off, and 86% had the right sign. So rev-vdW-DF2 missed our pass mark (0.2 eV and 25%, with differences under 50% off and 85% right in sign). RPBE met it. Trends between faces are barely tested. No measured case had a halogen, a precursor or a large ligand, or was on Mo or a silicide.", "A random 162 steps were searched again on PET-MAD alone, about three times as hard and from another seed. In rev-vdW-DF2 its top was over 0.1 eV lower (about 14% of a typical barrier) in 24, and that much higher in 11. Only 10 of the lower ones were converged saddles that lead to the products, and those were at most 0.5 eV lower.", "As a test of the program alone, VASP made r²SCAN+rVV10 single points on the same structures for 1099 steps of smaller fragments without spin. Its barriers differed from our DFT code's by a mean 0.004 eV (0.6% of their mean size), and by at most 0.03."], "outcome": "In DFT a rough band between a minimum of the reactants and one of the products showed no saddle above both, so the top is the highest minimum on it.", "top_above_the_reactants_eV": {"rev-vdW-DF2": 1.7, "r²SCAN+rVV10": 1.66, "optB88-vdW": 1.73, "RPBE": 1.77, "range": "0.11 eV, 6% of their mean size (0.07 eV without RPBE)"}, "reaction_energy_eV": {"rev-vdW-DF2": 1.06, "r²SCAN+rVV10": 1.3, "optB88-vdW": 0.85, "RPBE": 0.74, "range": "0.56 eV, 57% of their mean size (0.45 eV without RPBE)", "signs": "agree"}, "rates": {"about": "By transition-state theory, at kT/h over the highest in free energy of the top and the two sides, with no tunnelling, diffusion or count of equivalent paths. Where two fragments meet, a constant is per site, and is to be multiplied by both coverages. The adsorbate's atoms vibrate harmonically on a rigid slab, with imaginary modes and those under 50 cm⁻¹ raised to that, which understates the entropy of what is loosely bound.", "°C": [200, 300, 400], "forward": {"rev-vdW-DF2_zero_point_change_to_the_top_eV": -0.08, "rev-vdW-DF2_prefactor_over_the_top_at_300_°C_per_s": "3.1e+13", "log10_rate_constant_per_s": {"rev-vdW-DF2": [-3.9, -0.7, 1.5], "r²SCAN+rVV10": [-3.5, -0.4, 1.8], "optB88-vdW": [-4.2, -1.0, 1.3], "RPBE": [-4.6, -1.3, 1.0], "range": [1.1, 0.9, 0.8], "range_without_RPBE": [0.7, 0.6, 0.5]}}, "backward": {"rev-vdW-DF2_zero_point_change_to_the_top_eV": 0.01, "rev-vdW-DF2_prefactor_over_the_top_at_300_°C_per_s": "1.1e+12", "log10_rate_constant_per_s": {"rev-vdW-DF2": [5.2, 6.4, 7.3], "r²SCAN+rVV10": [8.1, 8.8, 9.3], "optB88-vdW": [2.6, 4.2, 5.4], "RPBE": [1.0, 2.9, 4.3], "range": [7.1, 5.9, 5.0], "range_without_RPBE": [5.5, 4.6, 3.9]}}}, "in_rev-vdW-DF2": {"apart": {"CHCCHCCH*": "C to 2 Al (×3); C to 4 Al and 1 Ru (×2)", "CHCCH*": "C to 2 Al (×2)", "CHC*": "C to 4 Al and 1 Ru; C to 1 Al"}, "along_the_path": {"before": {"eV_against_the_top_on_the_structures_mesh": -1.69, "parting_C3–C4_Å": 1.46, "bonded": "C to 2 Al (×3); C to 4 Al and 1 Ru (×2)"}, "top": {"eV_against_the_top_on_the_structures_mesh": 0.0, "parting_C3–C4_Å": 2.53, "bonded": "C to 2 Al (×2); C to 4 Al and 1 Ru (×2); C to 2 Al and 1 Ru"}, "after": {"eV_against_the_top_on_the_structures_mesh": 0.0, "parting_C3–C4_Å": 2.53, "bonded": "C to 2 Al (×2); C to 4 Al and 1 Ru (×2); C to 2 Al and 1 Ru"}}, "at_the_top": {"bonds_to_the_slab_Å": {"C1–Al(s)": [2.22, 2.23], "C3–Ru(s)": [1.92], "C3–Al(s)": [2.16, 2.17, 2.35, 2.36], "C4–Al(s)": [2.15, 2.15], "C6–Ru(s)": [2.14], "C6–Al(s)": [2.23, 2.23, 2.39, 2.39], "C7–Al(s)": [2.04, 2.04], "C7–Ru(s)": [2.45]}, "own_bonds_Å": {"C1–H2": 1.09, "C1–C3": 1.33, "C4–H5": 1.1, "C4–C6": 1.41, "C6–C7": 1.46, "C7–H8": 1.1}, "bader_charge_e": -4.14, "bader_charges_e": {"C1": -0.73, "H2": 0.08, "C3": -0.95, "C4": -0.9, "H5": 0.0, "C6": -0.66, "C7": -1.0, "H8": 0.02}, "work_function_eV": {"clean": 3.36, "with_it": 3.48}, "d_band_centre_of_the_bonded_atoms_when_clean_eV": -1.24, "largest_move_of_a_slab_atom_Å": 0.22, "wavenumbers_cm-1": "195 219 241 274 370 380 401 440 455 476 513 562 642 778 780 783 931 989 1068 1266 1441 2926 2952 3102", "structure_Å": "C1 0.00 0.00 1.68; H2 -0.05 0.03 2.76; C3 -0.77 0.50 0.70; C4 -2.72 1.81 1.63; H5 -2.76 1.84 2.73; C6 -3.69 2.45 0.82; C7 -4.88 3.25 1.10; H8 -5.21 3.47 2.13; Al(s) -0.38 -1.55 0.11; Al(s) 1.27 0.94 0.11; Ru(s) -0.92 0.61 -1.21; Al(s) -1.40 2.72 0.19; Al(s) -3.05 0.24 0.20; Ru(s) -3.42 2.28 -1.29; Al(s) -3.72 4.54 0.02; Al(s) -5.62 1.69 0.02; Ru(s) -5.85 3.90 -1.06"}}, "notes": ["Another path has a saddle in rev-vdW-DF2, at +0.24 eV from this top."], "run_times": ["a search for a fragment's poses with the learned potential PET-MAD (92 atoms): 678 s on 16 vCPUs (AMD EPYC).", "a search for a step's saddles with the learned potential PET-MAD (92 atoms): 635 s on 16 vCPUs (AMD EPYC).", "rev-vdW-DF2 search for a saddle and its ends in our DFT code, with the learned potential PET-MAD choosing the steps (92 atoms): 1,702 s on 16 vCPUs (AMD EPYC).", "rev-vdW-DF2 relaxation of a slab in our DFT code (84 atoms): 28 s on 16 vCPUs (AMD EPYC).", "rev-vdW-DF2 single point on a slab in our DFT code, with a search for lower electronic states, 3 runs (84 to 92 atoms): 19 to 360 s each on 16 vCPUs (AMD EPYC).", "r²SCAN+rVV10 single point on a slab in our DFT code, with a search for lower electronic states, 2 runs (84 to 92 atoms): 89 to 153 s each on 16 vCPUs (AMD EPYC, Intel Xeon).", "optB88-vdW single point on a slab in our DFT code, with a search for lower electronic states, 2 runs (84 to 92 atoms): 42 to 47 s each on 16 vCPUs (AMD EPYC).", "RPBE single point on a slab in our DFT code, with a search for lower electronic states, 2 runs (84 to 92 atoms): 21 to 39 s each on 16 vCPUs (AMD EPYC).", "searches for saddles and their ends with a learned potential, and not DFT (92 atoms): 15 s on one shared H100.", "rev-vdW-DF2 force constants of an adsorbate by finite differences in our DFT code, 2 runs (92 atoms): 313 to 507 s each on 16 vCPUs (AMD EPYC, Intel Xeon)."]}